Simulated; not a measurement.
{"formula": "WCr3", "space_group": "P4/mmm", "property": "Bader charges", "method": {"name": "r²SCAN, with Bader's analysis of the density", "program": "our DFT code", "known_error": "In our tests on over 100 crystals, our DFT code's and VASP's mean charges of an element differed by 0.01 e in the median, and by about 0.3 e at most, in perchlorates, where our DFT code's match a calculation with all the electrons."}, "notes": ["Sites are numbered by element in the order of the structure's list, and are given only where an element's atoms differ by 0.05 e or more.", "A Bader charge is not an oxidation state: in a salt it's usually smaller, and in an alloy it also counts how the atoms share the space.", "Our own script averages the atoms' charges, and gives any maximum of the density on a bond between two like atoms of a non-metal or metalloid to those atoms.", "Electrons between the atoms, as in an electride, count as an atom's unless the density has a maximum there.", "The values leave out spin–orbit coupling.", "The remaining notes are on the crystal's structure and ground state.", "r²SCAN puts the magnetic metals Cr, Fe and Co too low in energy beside many of their compounds, so one that has been made can seem unstable, most of all where that element is among its competing phases.", "r²SCAN can give a metal moments that are too large, or that the real one lacks, and can choose the wrong order."], "structure": {"cell": {"a": 4.226, "c": 2.989}, "sites": [["W", "1a", 0, 0, 0], ["Cr", "1c", 0.5, 0.5, 0], ["Cr", "2e", 0, 0.5, 0.5]], "relaxed_in": "r²SCAN", "starting_structure": "a calculated one from the Alexandria database"}, "values": {"mean_charges_e": {"W": -0.6, "Cr": 0.2}, "charges_of_unlike_sites_e": {"Cr1": 0.25, "Cr2": 0.17}, "mean_basin_volumes_Å3": {"W": 17.9, "Cr": 11.8}}, "ground_state": {"method": "r²SCAN", "program": "our DFT code", "energy_above_hull_meV_per_atom": 136, "magnetic_order": "ferrimagnetic"}, "run_times": {"this_property": ["Our DFT code, r²SCAN single point with Bader charges (4 atoms, 3,872 k-points, spin-polarised): 2.6 min on 4 vCPUs (Intel Xeon)."]}}